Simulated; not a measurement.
{"layers_of": "Cp", "formula": "C5H5", "series": "Only the coverage changes.", "abbreviations": {"Cp": "cyclopentadienyl, C5H5"}, "face": "D0₂₃-ZrAl₃(110)", "about": "Part of a network of reactions for the thermal atomic layer deposition of ZrAl3 on itself. The slab was cut from the crystal at rev-vdW-DF2's lattice (a = 4.007, c = 17.296 Å), and is 8.6 Å thick, with its lowest 57% of atoms held and Al outermost. In rev-vdW-DF2 it had the lowest surface energy of 26 endings of 5 low-index faces that aren't polar, each in its smallest cell, at chemical potentials midway between those of the film's equilibria with its two neighbouring solids. In rev-vdW-DF2's tests of this slab with Cl, CO and an adatom, a finer k-mesh than the energies' moved an energy of adsorption by up to 0.03 eV (1.9%), a wider cell (where the site was the same) by 0.01 eV (0.7%), and more held layers by 0.05 eV (3.6%), where the percentages are of those energies' mean size. The film is taken to be this form of the crystal, though it may grow in another, or be amorphous.", "method": "Plane-wave PAW DFT in our DFT code. rev-vdW-DF2 made the structures and vibrations, from starts that learned potentials proposed, and r²SCAN+rVV10, optB88-vdW and RPBE are single points on those structures. optB88-vdW is close kin to rev-vdW-DF2, so their agreement shows little. RPBE has no dispersion, so it binds large fragments too weakly, to the slab and to each other. A star marks what is adsorbed. Energies are electronic, with no zero-point energy unless they say so. PET-MAD ran with D3 dispersion. The slab is Al110Zr30, with its lowest 80 atoms held, in a cell of 2.45 nm² by 27.5 Å, with a dipole correction. Its k-mesh is 2×2 shifted for structures and 2×2 shifted for energies, which are extrapolated from a Gaussian smearing of 0.2 eV. Each energy had a search for lower electronic states. rev-vdW-DF2's also tested for a magnet, and the other methods have spin only where it found one. Each layer is the lowest that was found with every copy whole and touching the slab, and with no atom of the slab over about 1.8 Å from its site. It has to repeat with the cell, so an order that doesn't fit is missed. Copies may not come within bonding distance, of about 1.25 single bonds, except by metal, Si or B atoms, or as bare P. Nothing here tests a layer against breaking up, or against a compound of the film. The cell holds only a few copies, and some counts can't pack evenly in it. So where the binding jumps, and by how much, depends on the cell as well as on the ligand. ", "known_errors": ["Against 9 binding energies of H, O and small molecules on Ru, Rh and Ir, derived from measurements, the mean absolute error was 0.33 eV (29% of the mean size) in rev-vdW-DF2, 0.49 (43%) in r²SCAN+rVV10, 0.33 (29%) in optB88-vdW and 0.29 (25%) in RPBE. In rev-vdW-DF2, all of them were too strong. RPBE's error is mostly that of NH₃ and two alkanes, which it binds too weakly or not at all. In rev-vdW-DF2, 7 differences between them of over 0.2 eV (0.61 on average) were 25% off, and 100% had the right sign. So rev-vdW-DF2 missed our pass mark (0.2 eV and 25%, with differences under 50% off and 85% right in sign). Trends between faces are barely tested. No measured case had a halogen, a precursor or a large ligand, or was on Mo or a compound.", "Against the 7 densest layers seen in vacuum on Ru and Rh, the mean absolute error was 0.10 of a layer (17% of the mean size) in rev-vdW-DF2, 0.14 (23%) in r²SCAN+rVV10, 0.10 (17%) in optB88-vdW and 0.08 (14%) in RPBE. Ours end where one more molecule binds by under 30 kT, partly at assumed temperatures, and Cl's and Br's were 56% and 31% too dense in rev-vdW-DF2, though slow sticking may limit the measured ones. Against 2 measured falls of binding with coverage on Ru, the mean absolute error was 0.18 eV (41% of the mean size) in rev-vdW-DF2, 0.15 (34%) in r²SCAN+rVV10, 0.18 (40%) in optB88-vdW and 0.07 (16%) in RPBE. So rev-vdW-DF2 met our pass mark (20% in the layers, and 0.2 eV and 50% in the falls). No measured case was of a large ligand, or on Mo or a compound.", "For 42 random fragments and faces, a search twice as long from another seed differed by 0.010 eV a copy on average over 216 counts (4% of their mean change with coverage), and 0.24 at worst, where no atom of the slab had moved by over 0.8 Å. Where one had, it was 0.037 eV a copy on average over 69 counts (11% of their mean change with coverage), and 0.23 at worst.", "In 54 random cases with no spin in the narrower cells, VASP's r²SCAN+rVV10 gave the changes in a copy's mean energy with coverage within 0.011 eV of this program's on average (2.4% of their mean size), and 0.05 eV at worst."], "search": "At each count the learned potential PET-MAD began 64 to 96 relaxations, of ordered and random arrangements and of changes to the lowest. Another learned potential also ranked the lowest, with short anneals. DFT relaxed up to 5 of each count, and a lower one may exist.", "reaction": "5 CH4(g) → (Cp)* + 7.5 H2(g)", "how_to_read": "A further copy's energy is the mean for those added since the row before. Structures have z from the clean slab's highest atom, and leave out H. Distances between copies leave out H.", "clean_face_in_rev-vdW-DF2": {"sides_Å": [[16.6, 0.0], [-7.59, 14.76]], "repeats_of_its_smallest_cell": 5, "work_function_eV": 4.21, "highest_atoms_Å": "Zr -1.67 13.57 -1.50; Zr 1.07 1.76 -1.50; Zr 3.16 10.62 -1.50; Zr 8.00 7.67 -1.50; Zr 12.84 4.72 -1.50; Zr 10.68 1.19 -1.50; Zr 5.85 4.14 -1.50; Zr 7.93 13.00 -1.50; Zr -3.83 10.05 -1.50; Zr 1.01 7.10 -1.50; Al 8.26 2.66 -1.15; Al 3.43 5.62 -1.15; Al 5.51 14.47 -1.15; Al 10.35 11.52 -1.15; Al -1.41 8.57 -1.15; Al 0.75 12.10 -1.15; Al 3.50 0.29 -1.14; Al 5.58 9.15 -1.15; Al 10.42 6.20 -1.15; Al -1.34 3.25 -1.15; Al 0.87 9.60 0.00; Al -3.97 12.55 0.00; Al 5.70 6.65 0.00; Al 10.54 3.70 0.00; Al 15.38 0.75 0.00; Al -1.53 11.07 0.00; Al -6.37 14.02 0.00; Al 3.30 8.11 0.00; Al 8.14 5.16 0.00; Al 12.98 2.21 0.00; Al 5.88 1.48 -0.32; Al 1.04 4.43 -0.32; Al 3.13 13.29 -0.33; Al 7.97 10.33 -0.32; Al -3.79 7.38 -0.33; Al 0.71 14.76 -0.32; Al 3.46 2.95 -0.33; Al 5.55 11.81 -0.32; Al 10.39 8.86 -0.32; Al -1.38 5.90 -0.32"}, "layers": [{"copies": 1, "per_nm²": 0.4, "each_further_copy_eV": {"rev-vdW-DF2": 4.89, "r²SCAN+rVV10": 5.6, "optB88-vdW": 4.83, "RPBE": 6.13, "range": "1.30 eV, 24% of their mean size (0.77 eV without RPBE)", "signs": "agree"}, "in_rev-vdW-DF2": {"copies_by_their_bonds": {"C to 1 Al (×2)": 1}, "bonds_to_the_slab_Å": {"C–Al": "2.22 to 2.26"}, "mean_bader_charge_e": -0.78, "work_function_eV": 4.11, "largest_move_of_a_slab_atom_Å": 0.12, "structure_Å": "C 8.97 5.92 2.52; C 10.37 5.93 2.68; C 10.84 4.61 2.51; C 9.75 3.76 2.17; C 8.55 4.60 2.17"}}, {"copies": 2, "per_nm²": 0.8, "each_further_copy_eV": {"rev-vdW-DF2": 4.9, "r²SCAN+rVV10": 5.61, "optB88-vdW": 4.83, "RPBE": 6.15, "range": "1.32 eV, 25% of their mean size (0.78 eV without RPBE)", "signs": "agree"}, "mean_of_all_copies_eV": {"rev-vdW-DF2": 4.89, "r²SCAN+rVV10": 5.6, "optB88-vdW": 4.83, "RPBE": 6.14}, "in_rev-vdW-DF2": {"copies_by_their_bonds": {"C to 1 Al (×2)": 2}, "bonds_to_the_slab_Å": {"C–Al": "2.21 to 2.29"}, "to_the_nearest_other_copy_Å": "6.90", "mean_bader_charge_e": -0.79, "work_function_eV": 4.02, "largest_move_of_a_slab_atom_Å": 0.12, "structure_Å": "C 7.85 4.12 2.52; C 8.44 2.86 2.68; C 9.83 2.99 2.51; C 10.13 4.34 2.17; C 8.86 5.07 2.17; C -0.88 10.96 2.17; C -1.82 9.95 2.53; C -1.15 8.73 2.68; C 0.23 8.95 2.50; C 0.44 10.32 2.17"}}, {"copies": 5, "per_nm²": 2.0, "each_further_copy_eV": {"rev-vdW-DF2": 4.94, "r²SCAN+rVV10": 5.67, "optB88-vdW": 4.86, "RPBE": 6.34, "range": "1.48 eV, 27% of their mean size (0.81 eV without RPBE)", "signs": "agree"}, "mean_of_all_copies_eV": {"rev-vdW-DF2": 4.92, "r²SCAN+rVV10": 5.64, "optB88-vdW": 4.85, "RPBE": 6.26}, "in_rev-vdW-DF2": {"copies_by_their_bonds": {"C to 1 Al (×2)": 5}, "bonds_to_the_slab_Å": {"C–Al": "2.21 to 2.34"}, "to_the_nearest_other_copy_Å": "3.63 to 3.70", "mean_bader_charge_e": -0.79, "work_function_eV": 3.98, "largest_move_of_a_slab_atom_Å": 0.11, "structure_Å": "C 4.76 5.81 2.52; C 3.38 5.93 2.66; C 3.03 7.29 2.50; C 4.20 8.03 2.19; C 5.32 7.09 2.18; C -4.18 12.73 2.32; C -3.84 14.12 2.55; C -5.00 14.86 2.56; C -6.11 13.98 2.33; C -5.60 12.65 2.24; C 8.54 4.71 2.18; C 9.67 3.79 2.19; C 10.83 4.54 2.50; C 10.46 5.90 2.66; C 9.08 6.00 2.52; C 1.17 10.49 2.51; C 0.73 11.82 2.67; C -0.66 11.85 2.52; C -1.12 10.54 2.17; C 0.06 9.67 2.17; C 14.95 1.17 2.17; C 14.39 -0.12 2.50; C 13.01 0.00 2.64; C 12.66 1.37 2.49; C 13.83 2.11 2.19"}}, {"copies": 6, "per_nm²": 2.4, "each_further_copy_eV": {"rev-vdW-DF2": 5.23, "r²SCAN+rVV10": 6.02, "optB88-vdW": 5.12, "RPBE": 6.91, "range": "1.79 eV, 31% of their mean size (0.90 eV without RPBE)", "signs": "agree"}, "mean_of_all_copies_eV": {"rev-vdW-DF2": 4.98, "r²SCAN+rVV10": 5.7, "optB88-vdW": 4.89, "RPBE": 6.37}, "in_rev-vdW-DF2": {"copies_by_their_bonds": {"C to 1 Al (×2)": 6}, "bonds_to_the_slab_Å": {"C–Al": "2.22 to 2.54"}, "to_the_nearest_other_copy_Å": "3.55 to 3.65", "mean_bader_charge_e": -0.78, "work_function_eV": 4.05, "largest_move_of_a_slab_atom_Å": 0.18, "structure_Å": "C 8.22 4.78 2.33; C 7.99 3.37 2.52; C 9.21 2.72 2.52; C 10.26 3.70 2.30; C 9.62 4.98 2.25; C -5.78 13.50 2.21; C -4.43 12.92 2.18; C -3.53 14.01 2.42; C -4.26 15.20 2.54; C -5.64 14.89 2.45; C -1.33 10.95 2.32; C -1.65 9.57 2.58; C -0.48 8.84 2.58; C 0.62 9.74 2.32; C 0.08 11.05 2.22; C 13.61 2.08 2.16; C 14.96 1.51 2.17; C 14.83 0.15 2.51; C 13.46 -0.16 2.69; C 12.72 1.02 2.53; C 4.73 5.67 2.45; C 3.34 5.67 2.58; C 2.87 6.99 2.47; C 3.97 7.85 2.18; C 5.17 7.00 2.16; C 8.62 8.37 2.80; C 7.79 9.47 2.56; C 8.57 10.53 2.01; C 9.94 10.07 1.98; C 9.95 8.74 2.45"}}, {"copies": 7, "per_nm²": 2.9, "each_further_copy_eV": {"rev-vdW-DF2": 5.36, "r²SCAN+rVV10": 6.17, "optB88-vdW": 5.22, "RPBE": 6.95, "range": "1.73 eV, 29% of their mean size (0.95 eV without RPBE)", "signs": "agree"}, "mean_of_all_copies_eV": {"rev-vdW-DF2": 5.03, "r²SCAN+rVV10": 5.77, "optB88-vdW": 4.94, "RPBE": 6.45}, "in_rev-vdW-DF2": {"copies_by_their_bonds": {"C to 1 Al (×2)": 5, "C to 1 Al": 2}, "bonds_to_the_slab_Å": {"C–Al": "2.19 to 2.32"}, "to_the_nearest_other_copy_Å": "3.45 to 3.63", "mean_bader_charge_e": -0.77, "work_function_eV": 4.11, "largest_move_of_a_slab_atom_Å": 0.2, "structure_Å": "C -1.42 10.75 2.29; C 0.01 10.78 2.25; C 0.48 9.45 2.33; C -0.66 8.59 2.51; C -1.80 9.37 2.49; C 15.86 1.70 2.46; C 14.66 0.99 2.22; C 13.57 1.98 2.19; C 14.20 3.25 2.44; C 15.57 3.08 2.55; C 10.96 13.85 2.17; C 9.81 13.09 2.52; C 10.18 11.74 2.66; C 11.56 11.63 2.47; C 12.09 12.91 2.13; C 10.12 6.35 2.57; C 10.90 5.20 2.45; C 10.06 4.07 2.19; C 8.69 4.58 2.21; C 8.77 5.98 2.46; C 5.08 5.88 2.51; C 3.72 5.54 2.64; C 2.96 6.70 2.47; C 3.83 7.80 2.16; C 5.19 7.26 2.19; C 6.35 1.73 1.99; C 7.67 1.15 2.16; C 7.51 -0.09 2.80; C 6.13 -0.29 3.06; C 5.43 0.82 2.60; C 3.54 11.49 2.73; C 4.88 11.19 2.53; C 5.54 12.35 2.02; C 4.56 13.40 1.98; C 3.33 12.86 2.40"}}, {"copies": 8, "per_nm²": 3.3, "each_further_copy_eV": {"rev-vdW-DF2": 6.0, "r²SCAN+rVV10": 6.75, "optB88-vdW": 5.89, "RPBE": 7.56, "range": "1.67 eV, 25% of their mean size (0.86 eV without RPBE)", "signs": "agree"}, "mean_of_all_copies_eV": {"rev-vdW-DF2": 5.15, "r²SCAN+rVV10": 5.89, "optB88-vdW": 5.06, "RPBE": 6.59}, "in_rev-vdW-DF2": {"copies_by_their_bonds": {"C to 1 Al (×2)": 6, "C to 1 Al": 1, "C to 1 Al (×3)": 1}, "bonds_to_the_slab_Å": {"C–Al": "2.20 to 2.52"}, "to_the_nearest_other_copy_Å": "3.06 to 3.65", "mean_bader_charge_e": -0.77, "work_function_eV": 4.07, "largest_move_of_a_slab_atom_Å": 0.19, "structure_Å": "C 9.47 10.45 3.67; C 8.28 10.62 2.96; C 8.21 9.64 1.92; C 9.42 8.82 2.05; C 10.17 9.34 3.12; C 14.31 2.09 2.23; C 12.96 1.72 2.38; C 12.91 0.30 2.55; C 14.20 -0.20 2.49; C 15.11 0.89 2.24; C -0.67 12.09 2.41; C -0.89 10.70 2.22; C 0.44 10.06 2.17; C 1.39 11.11 2.35; C 0.72 12.33 2.45; C 9.95 3.99 2.17; C 8.81 4.91 2.21; C 7.66 4.12 2.48; C 8.04 2.76 2.57; C 9.43 2.69 2.43; C 1.44 3.63 2.00; C 1.66 4.61 3.00; C 2.96 4.47 3.51; C 3.58 3.40 2.86; C 2.69 2.85 1.90; C -3.21 7.61 2.01; C -1.86 7.10 2.02; C -1.91 5.76 2.45; C -3.26 5.43 2.74; C -4.05 6.55 2.50; C -5.39 12.32 1.98; C -6.26 13.46 2.19; C -5.47 14.45 2.86; C -4.16 14.00 2.98; C -4.10 12.67 2.44; C 4.86 6.58 2.06; C 3.61 7.35 2.10; C 3.88 8.53 2.84; C 5.24 8.55 3.20; C 5.82 7.35 2.77"}}, {"copies": 9, "per_nm²": 3.7, "each_further_copy_eV": {"rev-vdW-DF2": 5.68, "r²SCAN+rVV10": 6.39, "optB88-vdW": 5.52, "RPBE": 7.35, "range": "1.83 eV, 29% of their mean size (0.87 eV without RPBE)", "signs": "agree"}, "mean_of_all_copies_eV": {"rev-vdW-DF2": 5.21, "r²SCAN+rVV10": 5.95, "optB88-vdW": 5.11, "RPBE": 6.68}, "in_rev-vdW-DF2": {"copies_by_their_bonds": {"C to 1 Al (×2)": 9}, "bonds_to_the_slab_Å": {"C–Al": "2.19 to 2.37"}, "to_the_nearest_other_copy_Å": "3.16 to 3.39", "mean_bader_charge_e": -0.76, "work_function_eV": 4.0, "largest_move_of_a_slab_atom_Å": 0.14, "structure_Å": "C 13.79 2.27 2.06; C 12.92 1.63 2.99; C 13.57 0.51 3.53; C 14.87 0.44 2.99; C 15.05 1.51 2.07; C 0.50 4.11 2.92; C 0.62 5.11 1.91; C -0.64 5.85 1.90; C -1.46 5.27 2.91; C -0.77 4.21 3.51; C 5.20 12.63 1.95; C 3.94 13.37 1.95; C 2.98 12.55 2.58; C 3.58 11.33 2.93; C 4.94 11.39 2.58; C 8.90 5.71 2.72; C 10.28 5.79 2.99; C 10.87 4.57 2.65; C 9.88 3.71 2.08; C 8.61 4.46 2.12; C 3.79 5.82 2.96; C 3.24 7.09 2.71; C 4.25 7.94 2.19; C 5.49 7.15 2.16; C 5.16 5.86 2.67; C -0.97 11.10 2.16; C 0.25 10.28 2.22; C -0.14 9.02 2.74; C -1.53 9.02 2.96; C -2.03 10.28 2.66; C 8.28 9.72 1.95; C 8.49 10.73 2.94; C 9.77 10.58 3.47; C 10.39 9.47 2.86; C 9.50 8.91 1.92; C -4.84 12.67 2.12; C -3.85 13.49 2.72; C -4.40 14.75 3.00; C -5.76 14.73 2.65; C -6.07 13.46 2.08; C 6.30 0.74 1.91; C 6.38 1.78 2.86; C 7.65 1.74 3.48; C 8.37 0.66 2.95; C 7.58 0.02 1.96"}}, {"copies": 10, "per_nm²": 4.1, "each_further_copy_eV": {"rev-vdW-DF2": 6.08, "r²SCAN+rVV10": 6.85, "optB88-vdW": 6.04, "RPBE": 8.19, "range": "2.15 eV, 32% of their mean size (0.81 eV without RPBE)", "signs": "agree"}, "mean_of_all_copies_eV": {"rev-vdW-DF2": 5.3, "r²SCAN+rVV10": 6.04, "optB88-vdW": 5.2, "RPBE": 6.83}, "in_rev-vdW-DF2": {"copies_by_their_bonds": {"C to 1 Al (×2)": 10}, "bonds_to_the_slab_Å": {"C–Al": "2.21 to 2.51"}, "to_the_nearest_other_copy_Å": "2.97 to 3.17", "mean_bader_charge_e": -0.75, "work_function_eV": 4.07, "largest_move_of_a_slab_atom_Å": 0.19, "structure_Å": "C 8.25 5.09 2.79; C 8.55 3.96 1.99; C 9.97 3.67 2.17; C 10.45 4.62 3.12; C 9.42 5.49 3.47; C 13.25 2.35 2.91; C 13.36 1.23 2.06; C 14.75 0.76 2.16; C 15.40 1.63 3.09; C 14.49 2.60 3.52; C -6.25 13.95 2.88; C -5.99 12.87 2.01; C -4.58 12.52 2.17; C -4.06 13.41 3.17; C -5.07 14.29 3.57; C -1.33 11.13 2.85; C -1.14 10.00 2.04; C 0.27 9.61 2.17; C 0.85 10.54 3.09; C -0.11 11.47 3.48; C 3.56 8.18 2.97; C 3.70 7.10 2.06; C 5.09 6.63 2.17; C 5.71 7.46 3.16; C 4.79 8.40 3.61; C 3.12 13.83 2.61; C 2.08 13.20 1.89; C 0.92 14.09 1.94; C 1.33 15.22 2.71; C 2.66 15.07 3.08; C 7.62 10.38 2.28; C 6.32 10.16 1.78; C 5.53 11.33 2.04; C 6.37 12.22 2.80; C 7.63 11.66 2.92; C -3.94 7.77 2.50; C -5.05 7.23 1.85; C -6.13 8.20 1.93; C -5.62 9.30 2.69; C -4.28 9.06 3.00; C 1.02 4.87 2.54; C -0.11 4.34 1.88; C -1.19 5.32 1.98; C -0.65 6.40 2.76; C 0.68 6.14 3.06; C 5.57 1.51 2.29; C 4.27 1.26 1.78; C 3.46 2.42 2.03; C 4.28 3.33 2.78; C 5.55 2.79 2.92"}}, {"copies": 11, "per_nm²": 4.5, "each_further_copy_eV": {"rev-vdW-DF2": 7.18, "r²SCAN+rVV10": 7.92, "optB88-vdW": 6.95, "RPBE": 9.06, "range": "2.11 eV, 27% of their mean size (0.97 eV without RPBE)", "signs": "agree"}, "mean_of_all_copies_eV": {"rev-vdW-DF2": 5.47, "r²SCAN+rVV10": 6.21, "optB88-vdW": 5.36, "RPBE": 7.03}, "in_rev-vdW-DF2": {"copies_by_their_bonds": {"C to 1 Al (×2)": 8, "C to 1 Al": 2, "C to 1 Al (×4)": 1}, "bonds_to_the_slab_Å": {"C–Al": "2.11 to 2.54"}, "to_the_nearest_other_copy_Å": "3.12 to 3.21", "mean_bader_charge_e": -0.74, "work_function_eV": 4.15, "largest_move_of_a_slab_atom_Å": 0.3, "structure_Å": "C 3.65 7.36 2.09; C 4.90 6.58 2.08; C 5.80 7.26 2.94; C 5.18 8.41 3.45; C 3.87 8.46 2.96; C 14.60 0.60 2.00; C 15.50 1.23 2.92; C 14.83 2.24 3.61; C 13.48 2.23 3.19; C 13.31 1.28 2.17; C -3.29 5.24 2.24; C -3.75 6.57 2.11; C -2.62 7.40 1.86; C -1.46 6.56 1.85; C -1.89 5.23 2.13; C 10.05 4.48 2.09; C 8.74 5.15 2.12; C 7.95 4.46 3.08; C 8.70 3.40 3.61; C 9.97 3.42 3.03; C 0.40 9.05 3.02; C -0.81 9.13 3.72; C -1.51 10.26 3.27; C -0.77 10.89 2.23; C 0.47 10.11 2.08; C 7.37 10.40 2.01; C 6.07 11.09 2.03; C 6.18 12.16 2.94; C 7.49 12.20 3.45; C 8.20 11.12 2.94; C 3.38 13.36 2.06; C 3.04 12.05 2.60; C 2.46 12.20 3.84; C 2.47 13.59 4.18; C 3.02 14.30 3.13; C 9.71 8.25 2.99; C 10.48 8.09 4.12; C 11.70 8.83 3.94; C 11.68 9.42 2.71; C 10.44 9.07 2.02; C -4.32 13.98 3.44; C -5.53 14.56 3.11; C -6.24 13.70 2.20; C -5.39 12.52 2.03; C -4.23 12.73 2.79; C 1.39 3.63 1.94; C 2.67 2.92 1.91; C 3.50 3.54 2.89; C 2.80 4.60 3.48; C 1.51 4.65 2.92; C 7.97 0.90 1.82; C 6.75 1.68 1.82; C 5.70 0.81 2.21; C 6.24 -0.47 2.42; C 7.63 -0.42 2.21"}}, {"copies": 12, "per_nm²": 4.9, "each_further_copy_eV": {"rev-vdW-DF2": 7.81, "r²SCAN+rVV10": 8.52, "optB88-vdW": 7.73, "RPBE": 10.1, "range": "2.37 eV, 28% of their mean size (0.79 eV without RPBE)", "signs": "agree"}, "mean_of_all_copies_eV": {"rev-vdW-DF2": 5.66, "r²SCAN+rVV10": 6.4, "optB88-vdW": 5.56, "RPBE": 7.29}, "in_rev-vdW-DF2": {"copies_by_their_bonds": {"C to 1 Al": 5, "C to 1 Al (×2)": 5, "C to 1 Al (×2); C to 1 Al and 1 Zr; H to 1 Zr": 1, "C to 1 Al (×2); C to 2 Al and 1 Zr; H to 1 Zr": 1}, "bonds_to_the_slab_Å": {"C–Al": "2.08 to 2.46", "C–Zr": "2.71 to 2.88", "H–Zr": "2.18 to 2.29"}, "to_the_nearest_other_copy_Å": "3.04 to 3.22", "mean_bader_charge_e": -0.77, "work_function_eV": 4.25, "largest_move_of_a_slab_atom_Å": 0.34, "structure_Å": "C -2.47 10.05 2.71; C -1.68 11.17 2.18; C -0.66 11.43 3.20; C -0.82 10.53 4.22; C -1.93 9.67 3.91; C 0.78 3.96 1.83; C 1.70 4.56 2.74; C 2.89 3.86 2.72; C 2.79 2.80 1.77; C 1.45 2.85 1.21; C -2.57 5.27 2.43; C -1.71 6.42 2.13; C -0.83 6.53 3.29; C -1.10 5.50 4.16; C -2.15 4.70 3.62; C 2.98 13.40 2.80; C 1.69 13.92 2.89; C 1.48 14.84 1.83; C 2.70 14.92 1.05; C 3.62 13.97 1.68; C 6.57 0.68 4.06; C 6.27 2.09 3.99; C 5.68 2.35 2.78; C 5.63 1.11 1.99; C 6.21 0.10 2.87; C 11.45 8.94 3.88; C 12.01 7.71 3.40; C 11.31 7.32 2.28; C 10.28 8.32 1.99; C 10.42 9.31 3.06; C 9.64 2.59 4.00; C 9.31 3.00 2.74; C 10.26 4.03 2.29; C 11.13 4.24 3.45; C 10.76 3.39 4.45; C -4.97 12.54 2.22; C -6.13 13.44 2.04; C -5.87 14.58 2.86; C -4.63 14.43 3.49; C -4.11 13.17 3.14; C 13.76 2.06 1.94; C 12.86 1.49 2.89; C 13.55 0.54 3.65; C 14.88 0.48 3.22; C 15.07 1.38 2.13; C 1.44 7.70 1.57; C 2.80 7.69 2.03; C 3.04 8.94 2.67; C 1.88 9.71 2.62; C 0.86 8.96 1.96; C 7.46 10.21 2.15; C 7.57 11.52 2.72; C 6.35 12.16 2.60; C 5.42 11.27 1.96; C 6.11 10.05 1.74; C 7.96 6.08 3.19; C 7.20 7.16 3.65; C 5.93 7.08 3.07; C 5.89 5.98 2.17; C 7.20 5.32 2.26"}}], "denser_layers": "With 13 copies PET-MAD's relaxations left no such layer: two copies came within bonding distance (25 starts); a copy rose out of contact with the slab (6 starts); one of the slab's atoms left its site (1 start). DFT didn't try that count. So the last row is where the search ended, and a real layer may saturate before or after it.", "whether_the_methods_agree_on_further_copies": {"margin_eV": 0.05, "on_each_member's_sign": {"agree": 10, "disagree": 0}, "on_each_pair's_order": {"agree": 41, "disagree": 0, "too_close_to_tell": 4}}, "run_times": ["a search for a fragment's layers with the learned potential PET-MAD (290 atoms): 14,278 s on 16 vCPUs (Intel Xeon).", "anneals by molecular dynamics, and relaxations with a learned potential, and not DFT, 10 runs (150 to 260 atoms): 102 to 161 s each on one shared H100.", "relaxations with a learned potential, and not DFT, 10 runs (150 to 260 atoms): 1 to 4 s each on one shared H100.", "rev-vdW-DF2 relaxation of a slab in our DFT code, 43 runs (140 to 260 atoms): 65 to 2,969 s each on 16 vCPUs (AMD EPYC, Intel Xeon).", "rev-vdW-DF2 single point on a slab in our DFT code, with a search for lower electronic states, 12 runs (140 to 260 atoms): 54 to 1,087 s each on 16 vCPUs (AMD EPYC, Intel Xeon).", "r²SCAN+rVV10 single point on a slab in our DFT code, with a search for lower electronic states, 11 runs (140 to 260 atoms): 139 to 711 s each on 16 vCPUs (AMD EPYC, Intel Xeon).", "optB88-vdW single point on a slab in our DFT code, with a search for lower electronic states, 11 runs (140 to 260 atoms): 60 to 197 s each on 16 vCPUs (AMD EPYC, Intel Xeon).", "RPBE single point on a slab in our DFT code, with a search for lower electronic states, 11 runs (140 to 260 atoms): 33 to 151 s each on 16 vCPUs (AMD EPYC, Intel Xeon)."]}